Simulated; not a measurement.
{"formula": "PbGa12O19", "space_group": "P6_3/mmc", "property": "relaxed structure and formation energy", "method": {"name": "r²SCAN", "program": "our DFT code", "known_error": "On oxides and halides in our tests, it missed measured formation enthalpies by 0.07 eV per atom and volumes by 1% on average. Its competing phases and elements may have used any of our builds. Put on one zero, their energies agreed within 0.13 meV per atom in nine of ten, but about one magnetic run in fifty ended in another state."}, "notes": ["A learned potential took the relaxation's first steps, and DFT finished it. No distortion of lower symmetry was looked for, except any that an order of spins or orbitals brings, so the crystal may be unstable against one.", "The values with spin–orbit coupling rest on a further run, with no atom moved. All the others leave it out. In our tests on six compounds, our DFT code and VASP differed by 0.01 eV per atom on average in the coupling's effect on the formation energy.", "The hull is built from a list of measured and predicted phases of these elements, in the same method. Most of those were relaxed by a learned potential and then loosely by DFT, which in a few left the potential's cell as it was.", "Without spin–orbit coupling, which lowers free atoms of Tl, Pb, Bi and Po, the cohesive energy is too high.", "A label such as Ga1 counts that element's sites, in the structure's order.", "The formation energy is relative to fcc Pb, α-Ga and O₂ molecules.", "Our list of phases has no other structure of this formula, so none was compared.", "The gap in r²SCAN is typically 20 to 30% too narrow, by our tests."], "values": {"formation_energy_eV_per_atom": -2.028, "energy_above_hull_meV_per_atom": 6, "cohesive_energy_eV_per_atom": 4.87, "band_gap_eV": 3.12, "gap_is_direct": true, "least_direct_gap_eV": 3.12, "density_g_per_cm3": 6.73, "volume_Å3_per_atom": 10.39, "magnetic_order": "none", "formation_energy_with_spin_orbit_eV_per_atom": -2.017, "band_gap_with_spin_orbit_eV": 3.11, "least_direct_gap_with_spin_orbit_eV": 3.11, "dimensions_of_bonding": 3, "is_polar": false, "nearest_neighbours_Å": {"Ga–O": 1.84, "Pb–O": 2.82}, "neighbours": {"Pb": "12 O (6 at 2.82 and 6 at 2.91 Å) [PbO₁₂ anticuboctahedron]", "Ga1 and Ga5": "6 O at 1.89 to 2.08 Å [GaO₆ octahedron, uneven bonds, angles 81 to 99°]", "Ga2": "5 O (3 at 1.84 and 2 at 2.28 Å) [GaO₃ trigonal plane]", "Ga3": "4 O at 1.88 Å [GaO₄ tetrahedron]", "Ga4": "6 O (3 at 1.94 and 3 at 2.04 Å) [GaO₆ octahedron, angles 80 to 99°]", "O1": "4 Ga (3 at 1.93 and 1 at 2.28 Å)", "O2 and O4": "4 Ga at 1.88 to 2.08 Å", "O3": "3 Ga (1 at 1.84 and 2 at 2.04 Å) and 2 Pb at 2.91 Å", "O5": "3 Ga (2 at 1.89 and 1 at 1.94 Å) and 1 Pb at 2.82 Å"}, "shortest_distances_of_other_pairs_Å": {"Ga–Ga": 2.74, "Pb–Ga": 3.35}, "lowest_mixture_of_other_formulas": [{"formula": "Ga2O3", "space_group": "C2/m", "share_of_atoms": 0.938, "formation_energy_eV_per_atom": -2.087, "structure_is_from": "the Materials Project"}, {"formula": "PbO", "space_group": "P4/nmm", "share_of_atoms": 0.062, "formation_energy_eV_per_atom": -1.248, "structure_is_from": "the Materials Project"}], "energy_above_that_mixture_meV_per_atom": 6}, "structure": {"cell": {"a": 5.803, "c": 22.8}, "sites": [["Pb", "2c", "1/3", "2/3", 0.25], ["Ga", "2a", 0, 0, 0], ["Ga", "2b", 0, 0, 0.25], ["Ga", "4f", "1/3", "2/3", 0.5273], ["Ga", "4f", "1/3", "2/3", 0.6899], ["Ga", "12k", 0.168, 0.336, 0.1094], ["O", "4e", 0, 0, 0.1501], ["O", "4f", "1/3", "2/3", 0.0552], ["O", "6h", 0.8174, 0.6348, 0.25], ["O", "12k", 0.1553, 0.3106, 0.5525], ["O", "12k", 0.4965, 0.993, 0.1495]], "relaxed_in": "r²SCAN", "before_relaxation": {"source": "a calculated one from the Materials Cloud three-dimensional crystals database, as copied in the data set Massive Atomic Diversity", "space_group": "P6_3/mmc", "cell": {"a": 5.814, "c": 22.782}, "sites": [["Pb", "2c", "1/3", "2/3", 0.25], ["Ga", "2a", 0, 0, 0], ["Ga", "2b", 0, 0, 0.25], ["Ga", "4f", "1/3", "2/3", 0.5274], ["Ga", "4f", "1/3", "2/3", 0.69], ["Ga", "12k", 0.1679, 0.3358, 0.1096], ["O", "4e", 0, 0, 0.1509], ["O", "4f", "1/3", "2/3", 0.0553], ["O", "6h", 0.817, 0.634, 0.25], ["O", "12k", 0.1551, 0.3102, 0.5528], ["O", "12k", 0.496, 0.992, 0.15]]}}, "notes_on_the_results": {"notes": ["Through its 12 O, Pb shares faces with 6 Ga, edges with 9 Ga, and corners with 6 Pb. Through its 4 to 6 O, each Ga shares faces with 0 to 3 Pb and 0 to 1 Ga, edges with 0 to 3 Pb and 0 to 6 Ga, and corners with 6 to 12 Ga (Ga–O–Ga 119 to 138°).", "No moments survive from a start with parallel spins.", "The band gap is direct, at Γ."]}, "run_times": {"relaxation_and_ground_state": ["The learned potential PET-MAD, first guess at the structure, which DFT may not use (64 atoms): 15 s on 4 vCPUs (AMD EPYC).", "Our DFT code, r²SCAN single point (64 atoms, 16 k-points, spin-polarised): 16 s on 16 vCPUs (Intel Xeon).", "Our DFT code, r²SCAN single point (64 atoms, 16 k-points): 21 s on 4 vCPUs (Intel Xeon).", "Our DFT code, r²SCAN relaxation, 2 runs (64 atoms): 24 s (16 k-points, 6 steps) and 46 s (98 k-points, 2 steps) on 16 vCPUs (Intel Xeon).", "Our DFT code, r²SCAN single point with band energies, 2 runs (64 atoms, 16 k-points): 8 s (bands at 3 k-points) and 23 s (bands at 26 k-points) on 16 vCPUs (Intel Xeon).", "Our DFT code, r²SCAN+SOC single point with band energies (64 atoms, 16 k-points, bands at 8 k-points): 53 s on 16 vCPUs (Intel Xeon).", "Together these used 48 vCPU-minutes."]}}